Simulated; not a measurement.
{"formula": "Ca2Zn7", "space_group": "R-3m", "property": "Bader charges", "method": {"name": "r²SCAN, with Bader's analysis of the density", "program": "our DFT code", "known_error": "In our tests on over 100 crystals, our DFT code's and VASP's mean charges of an element differed by 0.01 e in the median, and by about 0.3 e at most, in perchlorates, where our DFT code's match a calculation with all the electrons."}, "notes": ["Sites are numbered by element in the order of the structure's list, and are given only where an element's atoms differ by 0.05 e or more.", "A Bader charge is not an oxidation state: in a salt it's usually smaller, and in an alloy it also counts how the atoms share the space.", "Our own script averages the atoms' charges, and gives any maximum of the density on a bond between two like atoms of a non-metal or metalloid to those atoms.", "Electrons between the atoms, as in an electride, count as an atom's unless the density has a maximum there."], "structure": {"cell": {"a": 5.4, "c": 38.175}, "sites": [["Ca", "6c", 0, 0, 0.3491], ["Ca", "6c", 0, 0, 0.4468], ["Zn", "3a", 0, 0, 0], ["Zn", "6c", 0, 0, 0.112], ["Zn", "6c", 0, 0, 0.2208], ["Zn", "9d", 0.5, 0, 0.5], ["Zn", "18h", 0.1653, 0.8347, 0.724]], "relaxed_in": "r²SCAN", "starting_structure": "a calculated one from the Alexandria database"}, "values": {"mean_charges_e": {"Ca": 1.34, "Zn": -0.38}, "charges_of_unlike_sites_e": {"Ca1": 1.3, "Ca2": 1.37, "Zn1": -0.58, "Zn2": -0.27, "Zn3": -0.24, "Zn4": -0.31, "Zn5": -0.47}, "mean_basin_volumes_Å3": {"Ca": 14.2, "Zn": 18.9}}, "ground_state": {"method": "r²SCAN", "program": "our DFT code", "energy_above_hull_meV_per_atom": 6, "magnetic_order": "none"}, "run_times": {"this_property": ["Our DFT code, r²SCAN single point with Bader charges (18 atoms, 392 k-points): 16 s on 16 vCPUs (AMD EPYC)."]}}